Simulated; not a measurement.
{"formula": "BaNiO3", "space_group": "P6_3/mmc", "property": "point defect", "of": {"defect": "interstitial O"}, "method": {"name": "r²SCAN supercell at one k-point, searched from several starting structures in PBEsol, corrected for its size, and set against HSE06's band edges", "program": "VASP 6.6.1, with our DFT code for the band edges and the permittivity, and pydefect 0.10.1 for the correction", "known_error": "This sort of defect wasn't checked systematically, but donors' levels deeper than 0.1 eV were 0.4 eV from measured ones on average, and anion vacancies' 0.6 eV; formation energies were 0.5 eV off for Schottky and Frenkel pairs, nearly all in halides, and a like calculation of neutral oxygen vacancies was 0.8 eV off."}, "notes": ["Charges from 0 to −2 were calculated, in a supercell of 60 atoms whose images lie 9.6 Å apart. There, at one mean-value k-point, away from Γ, VASP relaxed nine defect structures with PBEsol, and then, with r²SCAN, the best at each charge that the defect held. A relaxation stops, often at its first step in the second functional, once it is predicted to gain under 4 meV more in the first or 8 meV in the second, and that gain is counted. One that runs out of steps may have up to 50 meV left. The size correction (after Kumagai and Oba) uses a static permittivity of 12 to 103 by axis.", "O₂ is taken as no richer than at 1000 K and 1 bar, and all else is at 0 K.", "The remaining notes are on the crystal's structure and ground state.", "The gap in r²SCAN is typically 20 to 30% too narrow, by our tests."], "caution": "Some of these results are doubtful; see the notes after them.", "values": {"host_band_gap_eV": 3.25, "stable_charges": [0], "further_charges_may_be_stable": true, "transition_levels": [], "formation_energy_with_fermi_level_at_valence_band_top_eV": {"0": 2.49}, "formation_energy_with_fermi_level_in_mid_gap_eV": 2.49, "growth_for_these_energies": {"favours_the_defect": "most", "chemical_potentials_from_elements_at_0_K_eV": {"O": -1.1}, "in_equilibrium_with": ["O₂ gas at 1000 K and 1 bar"]}, "opposite_growth": {"chemical_potentials_from_elements_at_0_K_eV": {"O": -1.54}, "in_equilibrium_with": ["solid BaNiO₂ from the Materials Project"], "adds_to_formation_energy_eV": 0.44}}, "structure": {"cell": {"a": 5.65, "c": 4.779}, "sites": [["Ba", "2c", "1/3", "2/3", 0.25], ["Ni", "2a", 0, 0, 0], ["O", "6h", 0.8533, 0.7066, 0.25]], "relaxed_in": "r²SCAN", "starting_structure": "a measured one from the Crystallography Open Database"}, "ground_state": {"method": "r²SCAN", "program": "our DFT code", "energy_above_hull_meV_per_atom": 0, "magnetic_order": "none"}, "notes_on_the_results": {"notes": ["Aligned by the mean electrostatic potential, HSE06's valence-band top lies 1.19 eV below r²SCAN's, and its conduction-band bottom 0.45 eV above r²SCAN's, whose gap is 1.61 eV with the supercell's settings. Unless it is said below, a deep level stays put while those edges move, so its depth changes by that edge's shift.", "At a charge of −1, with one unpaired electron and 75% of the atoms' spin on two Ni, it has 1 O at 1.38 Å, and one O atom has moved 0.8 Å away from it. At a charge of 0, it has 1 O at 1.39 Å.", "From its element at 0 K, whatever else that would form, it costs 1.10 eV less.", "The following capture's numbers are only for information, and aren't settled, since the energy of one of its two charges isn't. At a charge of −1 the defect can capture a hole from the valence-band top, which frees 2.49 eV. The atoms then rearrange, by 15.6 amu^½ Å in mass-weighted distance, and give 0.56 eV to phonons, so the emission peaks at 1.93 eV. Of that relaxation, 0.31 eV is the correction for the cell's size, mostly for the ions' polarisation beyond it. The motion and its forces are only those within the cell. An atom moves by 1.5 Å or more, so that distance is too long if a like site lies nearer. By the forces that set off that motion, the phonons' mean energy is 68 meV, and so the Huang–Rhys factor is 8.2. That makes the band 0.46 eV wide at half its height in the cold, and 0.49 eV at 300 K. The two states' parabolas cross 1.7 eV up, which is the classical barrier to capture without light. Any error in HSE06's gap passes into these energies.", "No run was made at a positive charge, since the search stops where PBEsol shows no level of the defect's own for more holes, so such a state isn't ruled out.", "At a charge of −1, but for the move of the conduction-band bottom to HSE06's, electrons are bound hardly more deeply than in the perfect crystal, if at all, and may lie on the host. So that charge isn't counted. Whether a charge more negative than 0 is stable isn't known, since that turns on an energy that this method can't give.", "These numbers aren't settled, and are only for information. With the Fermi level at the valence-band top, the formation energy came out at 4.97 eV at a charge of −1 and 8.84 eV at −2. Counted from the valence-band top, the runs put the level (0/−1) at 2.49 eV.", "Each charge's spin was chosen in PBEsol, at a k-point that splits degenerate levels, so a higher one may be the true one. Only its likeliest places were calculated, so a lower one may have been missed. Only the nearest neighbours are listed, so longer bonds may be left out. The host's Ni may turn high-spin beside a defect, which wasn't sought, so lower states may have been missed. In such a compound of Ni, HSE06's gap may be too wide as well as too narrow, and the levels' depths err with it. The edges' error also passes into the formation energies of charged states, and of those with a shallow or localised carrier."]}, "run_times": {"this_property": ["Our DFT code, r²SCAN single point (10 atoms, 80 k-points): 6 s on 4 vCPUs (AMD EPYC).", "Our DFT code, HSE06 single point with band energies (10 atoms, 80 k-points, bands at 2 k-points): 32 s on 16 vCPUs (AMD EPYC).", "Our DFT code, r²SCAN single point with band energies (10 atoms, 150 k-points, bands at 4 k-points): 6 s on 4 vCPUs (AMD EPYC).", "Our DFT code, r²SCAN DFPT Γ-point phonons, permittivity and Born charges with their ground state (10 atoms, 150 k-points, further k-points of its own for the field's response): 18 s on 16 vCPUs (AMD EPYC).", "Our DFT code, r²SCAN DFPT Γ-point phonons with their ground state (10 atoms, 576 k-points): 37 s on 16 vCPUs (AMD EPYC).", "pydefect, finite-size charge corrections, 7 runs: 2 to 3 s each on 4 vCPUs (AMD EPYC), summing to 18 s.", "Its runs, timed or not, include those on the perfect crystal, and any on an element, but not those behind its hull of competing phases."]}}